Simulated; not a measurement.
{"material": "amorphous Ba₀.₇B₀.₃O₁.₁₅ on Si", "family": "amorphous insulators on silicon, germanium and other cubic channels", "design": {"channel": "Si", "host": "Ba", "guest": "B", "share": 0.3, "nitrogen": 0}, "what": "one cell of amorphous Ba₀.₇B₀.₃O₁.₁₅", "formula": "Ba33B14O54", "method": "Quenched from the melt with the learned potential PET-MAD, which also gave the vibrations, and relaxed with its cell in r²SCAN (our DFT code). The gap with vibrations is from one snapshot, so its difference from the gap at rest is noisy. A gap is at Γ. It passes over one filled level for every 20 anions, and up to as many empty ones that are spread over fewer than ten atoms. The optical permittivity is from r²SCAN in VASP.", "check_against_measurements": {"summary": "This method failed its check, against internal photoemission from one group on 12 channels and photoemission from seven groups on silicon. Between channels, a change in the insulator's conduction edge over the channel's valence edge was 0.68 eV off (root mean square), where 0.5 was allowed and predicting no change gives 0.70. A change of insulator was 0.69 eV off for electrons, against 0.64, and 0.87 for holes, against 0.92. Without silica, both were about twice as far off as predicting no change. Against internal photoemission, the conduction edges of insulators other than silica lay 0.5 eV too low on silicon, on average, and 0.5 eV too high on germanium. Barriers for holes were 0.7 eV too high on average, and Al₂O₃'s and HfO₂'s on silicon 0.9 to 2.3 eV too high. Nine of the alloy channels weren't compared, SiGe among them. The channel's gap, which the barrier for electrons subtracts, is unchecked, as are the density, the permittivity and the bonds.", "properties": {}}, "caveats": ["By our own rule, a cell is partly crystallised if its cations' strongest Bragg peak is over half a perfect crystal's. Glassy ones have 0.15 to 0.4 of it, and some lie between.", "The hybrid's gaps of these glasses can miss those of real films by about 2 eV either way. Silica's is 9.9 eV against a measured 8.9 (Afanas'ev and Stesmans, 2000)."], "quench_ps": 13.8, "partly_crystallised": false, "density_g_cm3": 4.766, "optical_permittivity_zz": 3.159, "gap_ev": {"r2scan": 2.63, "hse06": 3.483, "dielectric_dependent_pbe0": 4.754, "dielectric_dependent_pbe0_with_vibrations": 4.74}, "cations": {"B": {"anions_around": 3.0, "median_bond_angstrom": 1.385}, "Ba": {"anions_around": 6.061, "median_bond_angstrom": 2.727}}, "largest_force_left_ev_angstrom": 0.068, "structure_from_learned_potential": {"lattice_angstrom": [[12.657, 0.0, 0.0], [0.0, 12.657, 0.0], [0.0, 0.0, 12.657]], "sites_fractional": [["O", 0.0406, 0.146, 0.154], ["O", 0.55, 0.0133, 0.1034], ["Ba", 0.2705, 0.4409, 0.7491], ["O", 0.3226, 0.4832, 0.945], ["Ba", 0.9941, 0.5101, 0.6387], ["Ba", 0.7201, 0.6032, 0.5632], ["O", 0.0255, 0.441, 0.1181], ["Ba", 0.1908, 0.9757, 0.2039], ["O", 0.6599, 0.7478, 0.4153], ["O", 0.1898, 0.5141, 0.5658], ["B", 0.3182, 0.8605, 0.0132], ["O", 0.3554, 0.8792, 0.3274], ["Ba", 0.278, 0.504, 0.3858], ["Ba", 0.9632, 0.0568, 0.6513], ["O", 0.4416, 0.038, 0.9488], ["B", 0.9281, 0.7711, 0.6381], ["B", 0.3581, 0.4047, 0.0073], ["Ba", 0.8144, 0.0626, 0.915], ["O", 0.1839, 0.8361, 0.3919], ["Ba", 0.685, 0.9513, 0.5574], ["Ba", 0.5059, 0.7318, 0.284], ["Ba", 0.4712, 0.0499, 0.2923], ["Ba", 0.8264, 0.8687, 0.1561], ["B", 0.7331, 0.2882, 0.9552], ["O", 0.6927, 0.6238, 0.946], ["O", 0.6608, 0.2242, 0.9042], ["O", 0.7485, 0.9019, 0.3508], ["O", 0.364, 0.0033, 0.7086], ["O", 0.2187, 0.9009, 0.0107], ["O", 0.2896, 0.1508, 0.2564], ["Ba", 0.0402, 0.2718, 0.8402], ["O", 0.2341, 0.3068, 0.3504], ["O", 0.6322, 0.652, 0.1238], ["B", 0.7962, 0.4396, 0.3949], ["O", 0.2742, 0.4953, 0.1753], ["O", 0.871, 0.8636, 0.624], ["O", 0.1133, 0.0511, 0.5293], ["O", 0.6987, 0.3611, 0.0286], ["O", 0.9433, 0.6671, 0.9387], ["O", 0.9872, 0.9811, 0.2325], ["Ba", 0.7532, 0.7823, 0.812], ["Ba", 0.5287, 0.2693, 0.4668], ["B", 0.3808, 0.4915, 0.1766], ["B", 0.919, 0.6839, 0.0409], ["O", 0.9806, 0.2829, 0.6582], ["O", 0.4341, 0.4402, 0.0897], ["O", 0.8599, 0.0866, 0.1406], ["Ba", 0.9883, 0.8999, 0.432], ["O", 0.4605, 0.544, 0.7553], ["Ba", 0.1799, 0.301, 0.1526], ["Ba", 0.2215, 0.7094, 0.5836], ["O", 0.3922, 0.7051, 0.6851], ["O", 0.6556, 0.964, 0.7666], ["Ba", 0.465, 0.8654, 0.7957], ["Ba", 0.7942, 0.2951, 0.5897], ["O", 0.336, 0.3012, 0.0033], ["O", 0.8184, 0.6514, 0.0877], ["O", 0.8725, 0.4798, 0.4609], ["Ba", 0.0403, 0.8601, 0.9065], ["B", 0.2879, 0.2118, 0.3474], ["O", 0.0343, 0.7682, 0.615], ["O", 0.8193, 0.0998, 0.5128], ["Ba", 0.2982, 0.9984, 0.5241], ["B", 0.7103, 0.6422, 0.0504], ["O", 0.5782, 0.6875, 0.7174], ["O", 0.5736, 0.0803, 0.4543], ["Ba", 0.6093, 0.4145, 0.7892], ["O", 0.8402, 0.2795, 0.9342], ["B", 0.7505, 0.7943, 0.3753], ["Ba", 0.8604, 0.4942, 0.8889], ["O", 0.2191, 0.2483, 0.7385], ["Ba", 0.1485, 0.2517, 0.5505], ["O", 0.3411, 0.1783, 0.4362], ["O", 0.5854, 0.2372, 0.2561], ["Ba", 0.4797, 0.6197, 0.9609], ["Ba", 0.132, 0.5646, 0.0051], ["O", 0.0222, 0.0507, 0.8469], ["O", 0.8202, 0.4208, 0.2892], ["Ba", 0.9423, 0.5835, 0.2674], ["O", 0.7763, 0.4654, 0.7115], ["Ba", 0.7446, 0.1092, 0.3335], ["O", 0.5915, 0.2805, 0.6537], ["O", 0.3218, 0.7051, 0.3931], ["O", 0.6945, 0.4214, 0.4307], ["O", 0.0748, 0.4741, 0.831], ["O", 0.3937, 0.911, 0.0827], ["Ba", 0.5396, 0.1232, 0.7607], ["B", 0.9636, 0.0718, 0.1748], ["Ba", 0.8882, 0.3015, 0.1384], ["B", 0.4773, 0.6441, 0.7142], ["O", 0.354, 0.7762, 0.9577], ["B", 0.4661, 0.9878, 0.0416], ["Ba", 0.2523, 0.0875, 0.8466], ["O", 0.852, 0.8812, 0.9595], ["O", 0.8431, 0.7392, 0.3585], ["O", 0.9887, 0.7228, 0.1126], ["Ba", 0.6263, 0.4326, 0.2196], ["B", 0.2857, 0.8051, 0.3685], ["O", 0.8764, 0.6824, 0.6754], ["Ba", 0.524, 0.2176, 0.0644], ["O", 0.4436, 0.5293, 0.2558]]}, "structure_after_r2scan": {"lattice_angstrom": [[12.191, 0.361, -0.29], [0.361, 12.701, 0.36], [-0.29, 0.36, 12.509]], "sites_fractional": [["O", 0.0425, 0.1543, 0.1747], ["O", 0.5629, 0.9222, 0.1655], ["Ba", 0.2842, 0.3769, 0.7065], ["O", 0.3667, 0.4605, 0.897], ["Ba", 0.0028, 0.515, 0.6092], ["Ba", 0.7062, 0.6377, 0.5622], ["O", 0.0255, 0.4019, 0.0116], ["Ba", 0.2039, 0.0072, 0.2642], ["O", 0.6321, 0.8202, 0.4205], ["O", 0.2033, 0.492, 0.5314], ["B", 0.3056, 0.8394, 0.0471], ["O", 0.3698, 0.8752, 0.3375], ["Ba", 0.2548, 0.5199, 0.3408], ["Ba", 0.9813, 0.0641, 0.6573], ["O", 0.4644, 0.0039, 0.0074], ["B", 0.9511, 0.7586, 0.6367], ["B", 0.3695, 0.376, 0.9669], ["Ba", 0.8119, 0.077, 0.9057], ["O", 0.2261, 0.8433, 0.4556], ["Ba", 0.6882, 0.9614, 0.5917], ["Ba", 0.5083, 0.7306, 0.275], ["Ba", 0.5161, 0.0198, 0.3479], ["Ba", 0.7947, 0.8981, 0.164], ["B", 0.7115, 0.3034, 0.9339], ["O", 0.6667, 0.6573, 0.9509], ["O", 0.6331, 0.2357, 0.9054], ["O", 0.7586, 0.951, 0.3761], ["O", 0.3655, 0.9862, 0.7618], ["O", 0.2479, 0.9281, 0.0719], ["O", 0.3374, 0.1636, 0.2171], ["Ba", 0.0357, 0.2848, 0.8275], ["O", 0.2696, 0.3138, 0.3126], ["O", 0.6337, 0.6204, 0.1377], ["B", 0.7889, 0.4174, 0.3905], ["O", 0.2575, 0.4897, 0.1228], ["O", 0.9153, 0.8649, 0.6358], ["O", 0.0823, 0.0587, 0.4833], ["O", 0.6919, 0.3801, 0.0072], ["O", 0.9472, 0.6765, 0.9495], ["O", 0.9993, 0.9716, 0.2032], ["Ba", 0.7856, 0.7937, 0.8242], ["Ba", 0.4994, 0.2702, 0.4672], ["B", 0.3657, 0.4645, 0.1427], ["B", 0.918, 0.6822, 0.0521], ["O", 0.9738, 0.3021, 0.635], ["O", 0.4176, 0.3906, 0.0749], ["O", 0.8577, 0.1028, 0.1402], ["Ba", 0.0055, 0.8859, 0.4372], ["O", 0.4987, 0.6213, 0.6175], ["Ba", 0.1878, 0.2936, 0.1126], ["Ba", 0.2667, 0.6722, 0.5962], ["O", 0.4414, 0.6854, 0.7814], ["O", 0.6699, 0.9866, 0.7898], ["Ba", 0.5077, 0.8718, 0.8484], ["Ba", 0.7699, 0.3132, 0.6252], ["O", 0.3328, 0.2791, 0.9496], ["O", 0.8155, 0.6401, 0.0857], ["O", 0.8325, 0.4905, 0.4546], ["Ba", 0.0527, 0.8758, 0.999], ["B", 0.3112, 0.2102, 0.3113], ["O", 0.0467, 0.7287, 0.5874], ["O", 0.7983, 0.124, 0.5607], ["Ba", 0.3016, 0.018, 0.5711], ["B", 0.7004, 0.6403, 0.0555], ["O", 0.5962, 0.7603, 0.696], ["O", 0.5168, 0.0857, 0.5487], ["Ba", 0.5511, 0.4643, 0.7701], ["O", 0.8172, 0.2944, 0.8947], ["B", 0.733, 0.8461, 0.3868], ["Ba", 0.8389, 0.5102, 0.8823], ["O", 0.2182, 0.1945, 0.6845], ["Ba", 0.1243, 0.2506, 0.5001], ["O", 0.3217, 0.1485, 0.4048], ["O", 0.6015, 0.199, 0.2706], ["Ba", 0.4481, 0.6296, 0.9856], ["Ba", 0.1378, 0.561, 0.9472], ["O", 0.0354, 0.0641, 0.8666], ["O", 0.8311, 0.4031, 0.2892], ["Ba", 0.8903, 0.6054, 0.2855], ["O", 0.7382, 0.4922, 0.7123], ["Ba", 0.7928, 0.1569, 0.3616], ["O", 0.4982, 0.3245, 0.6547], ["O", 0.3308, 0.6972, 0.3903], ["O", 0.7, 0.3617, 0.4189], ["O", 0.1085, 0.4673, 0.7815], ["O", 0.4242, 0.8308, 0.0744], ["Ba", 0.5139, 0.1409, 0.7515], ["B", 0.9672, 0.0758, 0.1716], ["Ba", 0.8886, 0.3091, 0.1109], ["B", 0.5122, 0.6915, 0.6967], ["O", 0.2664, 0.7555, 0.9985], ["B", 0.4848, 0.9254, 0.0845], ["Ba", 0.2509, 0.078, 0.8819], ["O", 0.8455, 0.8946, 0.9802], ["O", 0.81, 0.7682, 0.36], ["O", 0.9805, 0.7154, 0.1342], ["Ba", 0.6188, 0.4051, 0.2045], ["B", 0.3086, 0.8052, 0.3942], ["O", 0.8865, 0.6826, 0.6802], ["Ba", 0.5139, 0.1772, 0.0852], ["O", 0.4297, 0.5072, 0.2188]]}, "run_times": ["r²SCAN and HSE06 on the channel's crystal in our DFT code (8 atoms): 26 s on 16 vCPUs (Intel Xeon).", "melt, quench and vibrations of the glass with PET-MAD, 6 runs (101 atoms): 914 to 1,956 s each on 4 vCPUs (AMD EPYC, Intel Xeon).", "r²SCAN relaxation of the glass in our DFT code, 6 runs (101 atoms): 551 to 1,514 s each on 16 vCPUs (Intel Xeon).", "levels of the glass in our DFT code, once with HSE06 and twice with dielectric-dependent PBE0, 6 runs (101 atoms): 337 to 526 s each on 16 vCPUs (Intel Xeon).", "melt and quench of the insulator on the channel with PET-MAD, 10 runs (218 atoms): 871 to 1,357 s each on 16 vCPUs (AMD EPYC).", "r²SCAN relaxation of the stack in our DFT code, 10 runs (218 atoms): 170 to 433 s each on 16 vCPUs (AMD EPYC, Intel Xeon)."]}